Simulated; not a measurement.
{"formula": "Cs3La2AcSe6", "space_group": "C2/m", "property": "band gap", "method": {"name": "HSE06, without phonons or spin–orbit coupling, but for the values that name the coupling", "program": "dft", "known_error": "In our tests on 150 semiconductors to which it gave 1 to 4 eV, HSE06 missed the measured gap by 0.3 eV on average, and was up to about 1 eV too narrow in ionic ones."}, "notes": ["HSE06's band edges were sought on its k-mesh, at points where the ground state's bands lie at or near their edges, and where its own levels pointed to a narrower gap. So a place that symmetry doesn't fix is usually taken from those bands, and is only rough.", "The change that spin–orbit coupling makes to the gap is from HSE06 made self-consistent with it.", "In our tests on 16 gaps under 4 eV, HSE06 with the coupling was 0.2 eV narrower than measured on average, and it can be 1 eV narrower in an ionic crystal.", "Coordinates of k are in the reciprocal axes of the conventional cell."], "values": {"band_gap_eV": 3.0, "gap_type": "indirect", "valence_top_at": "Γ", "conduction_bottom_at": "zone-boundary point k = (0, 1, 0)", "least_direct_gap_eV": 3.16, "least_direct_gap_at": "near k = (0.51, 0.35, −0.48)", "band_gap_with_spin_orbit_eV": 2.84, "least_direct_gap_with_spin_orbit_eV": 3.07}, "structure": {"cell": {"a": 7.799, "b": 13.507, "c": 8.724, "beta": 107.34}, "sites": [["Cs", "2a", 0, 0, 0], ["Cs", "4g", 0, 0.3346, 0], ["La", "4h", 0, 0.1668, 0.5], ["Ac", "2d", 0, 0.5, 0.5], ["Se", "4i", 0.2241, 0, 0.6947], ["Se", "8j", 0.2355, 0.3296, 0.6953]], "relaxed_in": "r²SCAN+rVV10", "starting_structure": "a calculated one from the Alexandria database"}, "ground_state": {"method": "r²SCAN+rVV10", "program": "dft", "energy_above_hull_meV_per_atom": 2, "band_gap_eV": 2.54, "band_gap_with_spin_orbit_eV": 2.4, "magnetic_order": "none"}, "run_times": {"this_property": ["HSE06 single point with band energies, 2 runs (12 atoms): 25 s (12 k-points, bands at 1 k-point) and 40 s (3×3×3 k-mesh, bands at 8 k-points) on 32 vCPUs (Intel Xeon).", "HSE06+SOC single point with band energies (12 atoms, 12 k-points, bands at 1 k-point): 13 min on 32 vCPUs (Intel Xeon).", "Together these used 7.3 vCPU-hours."]}}